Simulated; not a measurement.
{"formula": "Mn3Sn", "space_group": "P6_3/mmc", "property": "sound speeds, the Debye temperature, and rough estimates of the thermal conductivity", "method": {"name": "Christoffel's equation for sound, starting from the crystal as relaxed in AM05", "program": "VASP 6.6.1", "run_in": "AM05", "by_quantity": ["Debye temperature, longitudinal speed of sound, transverse speed of sound: AM05, from the elastic constants"], "in_general": "The elastic constants, from strained cells in the ground state's own method, give the speeds and the Debye temperature. Cahill's model gives the conductivity of a glass, and Slack's formula a rough one for the crystal, with no scattering calculated and the anharmonicity guessed from Poisson's ratio. In our test on 51 measured crystals, with r²SCAN's elastic constants, Slack's was typically off by a factor of 2.6, either way. The ground state's own program gives the stresses. Our own scripts fit the elastic constants to them, and apply the published formulas.", "caveats": ["Real crystals have a little extra Mn on the Sn sites. This is the ideal Mn₃Sn."]}, "structure": {"cell": {"a": 5.35, "c": 4.265}, "sites": [["Mn", "6h", 0.8462, 0.6924, 0.25], ["Sn", "2c", "1/3", "2/3", 0.25]], "relaxed_in": "AM05", "starting_structure": "a measured one from the Crystallography Open Database"}, "values": {"longitudinal_sound_speed_of_a_polycrystal_in_km/s": 5.36, "shear_sound_speed_of_a_polycrystal_in_km/s": 2.71, "Debye_mean_of_the_sound_speeds_in_km/s": 2.98, "highest_sound_speed_in_any_direction_in_km/s": 5.98, "lowest_sound_speed_in_any_direction_in_km/s": 1.99, "acoustic_impedance_of_a_polycrystal_in_MRayl": 47.7, "Debye_temperature_from_the_elastic_constants_in_K": 375, "least_lattice_thermal_conductivity_at_300_K_by_Cahill's_model_in_W/(m_K)": 0.95, "lattice_thermal_conductivity_at_300_K_by_Slack's_formula_in_W/(m_K)": null}, "notes_on_the_results": {"notes": ["Sound, from the elastic constants by VASP's AM05: in a polycrystal 5.36 km/s lengthwise and 2.71 in shear, from a bulk modulus of 169 GPa, a shear modulus of 65.3 GPa and a density of 8.91 g/cm³. Its acoustic impedance is 47.7 MRayl.", "The three waves' speeds in km/s are 5.81, 3.17 and 1.99 along a; 5.98, 1.99 and 1.99 along c. Over all directions they range from 1.99 to 5.98.", "Debye temperature: 375 K, from a mean speed of 2.98 km/s, which is over the single crystal's directions and weights the slowest waves most.", "Cahill's model gives 0.95 W/(m K) at 300 K for the conductivity that its lattice would have as a glass, which is roughly the least that it could have.", "In AM05 it is a metal, whose electrons carry and scatter heat, so Slack's estimate is left out."]}, "run_times": {"this_calculation": ["The learned potential PET-OMat, finite-difference Hessian to precondition DFT's relaxation, 5 runs (8 atoms): 8 to 9 s each on 4 vCPUs (Intel Xeon), summing to 44 s.", "VASP, AM05 relaxation in a fixed cell for the elastic constants, 5 runs (8 atoms, 2,704 k-points, spin-polarised): from 11 min (2 steps) to 6.1 h (6 steps) on 16 vCPUs, summing to 11 h.", "Together these used 178 vCPU-hours."]}}